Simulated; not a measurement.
{"material": "amorphous SiO₂/largely crystalline HfO₂ with an oxide layer of 75% Dy and 25% Ce", "family": "dipole layers between amorphous silica and largely crystalline hafnia", "design": {"dopant": "Ce", "codopant": "Dy", "share": 75}, "added_cations_1e14_per_cm2": {"Ce": 1.81, "Dy": 5.44}, "method": "Learned potentials made this structure. NEP89 quenched the two films, and PET-MAD relaxed them, and then, with every mass set to 25 u, melted the middle of the stack at 5000 K, held it at 3200 K for 4.5 ps, cooled it to 1400 K in 9 ps and then to 100 K, and relaxed it. r²SCAN in our DFT code at 500 eV (PAW, Γ point, dipole correction) then relaxed it for up to 12 steps, towards 0.12 eV/Å. Atoms tagged 0 stayed where the potentials put them, and those tagged 2 moved as one body. The undoped stacks' and crystalline oxides' values were calculated beforehand in our DFT code, with the same PAW files. A threshold shift is the vacuum step of a blank, which is the same stack with a layer of HfO₂, less this stack's. The learned potential is poor for open 4f shells, so it melted Y in place of Dy, and only the DFT relaxation tells the two apart. There Dy is trivalent, with its 4f electrons held in the core, so their levels are left out of the gap.", "check_against_measurements": "This method missed its check: for six elements, differences between mean shifts were 0.32 V off, where 0.25 was allowed and predicting no change gives 0.44. That supports a large change's direction, and not its size. The other quantities are unchecked. No measured shift was compared for Ce. Measured with Dy alone, in other stacks: about −0.25 V from a 1 nm cap, of which an unknown share reached the interface (Van Elshocht et al., Journal of Vacuum Science and Technology B 27, 209, 2009).", "limits": "There is no silicon channel, gate metal or fixed charge, and the layer was put at the interface by hand. The potentials have no explicit long-range electrostatics. PET-MAD's energies favour large dipoles more than r²SCAN's do, so it probably exaggerates differences between layers. The slab's free faces can set its gap. The melt's height is fixed by an assumed volume for each oxide, which the added thickness mostly repeats.", "note": "This is one small glass. Its step scatters from glass to glass by 0.6 to 1.2 V, depending on the layer, so only the mean of many is a prediction. A state's shares are as our DFT code divides it among the atoms, and another division would give other shares.", "caution": "Some of these results are doubtful; see the notes after them.", "zero_of_the_shifts": "The blank only adds HfO₂ to HfO₂, which should shift nothing, yet its vacuum step lies 0.26 ± 0.05 V from that of the stack with no layer, for an unknown cause. So the zero of these shifts is unsure by about that much, and those from the blank were mostly more negative than the measured ones.", "threshold_shift_of_all_cells_V": {"mean": -0.515, "standard_error": 0.065, "cells": 123, "mean_from_the_stack_with_no_layer": -0.246}, "r2SCAN": {"vacuum_step_hafnia_less_silica_eV": -0.07, "slab_gap_eV": 1.285, "highest_filled_state_shares": {"O": 0.94, "Si": 0.0, "Hf": 0.05, "Dy": 0.01, "Ce": 0.0}, "lowest_empty_state_shares": {"O": 0.04, "Si": 0.0, "Hf": 0.0, "Dy": 0.0, "Ce": 0.96}, "threshold_shift_V": -1.553, "largest_force_left_eV_per_angstrom": 0.44, "dopants": {"Ce": {"effective_coordination_number": 4.87, "oxygen_bond_angstrom": 2.241, "share_of_its_oxygens_on_Si": 0.44, "share_of_its_oxygens_on_Hf": 0.33}, "Dy": {"effective_coordination_number": 5.11, "oxygen_bond_angstrom": 2.232, "share_of_its_oxygens_on_Si": 0.46, "share_of_its_oxygens_on_Hf": 0.5}}, "Si_O_Si_bridges": 40, "oxygens_on_one_Si": 16, "O_O_bonds": 0}, "structure_from_the_learned_potentials": {"cell_angstrom": [10.5, 10.5, 29.0], "elements": "O Si O Si O O O Si Si Si Si O O O O O O O Si O O O O O O O O Si Si O O O Si Si Si Si O O O O O Si O Si Si O O Si O O O Si Si Si O O Si O O O O O O O O O O Si Si O O Si O O O O Hf O Hf O Hf O O O O O O O Hf O O O O Hf O Hf Hf Hf Hf Hf O O O O O O O O Hf Hf O O O O O O O O Hf Hf O O Hf O Hf O O Hf O Hf O Hf O O Hf O Hf O Hf Hf O Hf O O O Dy O Dy O O O Dy O Dy O O Ce O Dy Dy O O O Ce O", "tags": "111000110111011110001100110111010010110011110001111000000001000001000001122112111111121221121221221122221211112111222112122222222112112122121122111111111111111111111", "positions_angstrom": [[8.84, 4.089, 11.905], [5.067, 7.755, 12.658], [7.991, 0.695, 18.071], [8.991, 2.382, 6.195], [5.299, 9.043, 7.094], [9.316, 6.219, 5.109], [9.945, 8.488, 14.169], [10.32, 10.034, 10.295], [4.609, 7.704, 7.677], [1.488, 3.036, 10.592], [7.833, 0.514, 16.419], [1.742, 5.906, 13.258], [9.418, 9.768, 7.457], [1.4, 10.341, 9.944], [6.873, 5.746, 9.548], [1.576, 3.548, 12.12], [4.268, 5.128, 9.535], [3.86, 3.095, 7.983], [1.38, 1.75, 6.554], [6.755, 5.609, 5.102], [6.895, 1.736, 16.019], [4.842, 7.626, 9.271], [10.026, 8.776, 5.108], [5.055, 3.831, 5.843], [3.517, 4.561, 14.89], [9.071, 0.388, 9.615], [8.08, 2.36, 7.549], [5.396, 6.24, 9.951], [9.027, 3.566, 10.425], [0.976, 0.337, 13.497], [10.437, 7.407, 7.307], [9.263, 0.163, 15.794], [5.292, 5.45, 5.775], [2.692, 6.386, 6.126], [2.534, 0.771, 9.239], [8.342, 5.941, 8.735], [5.213, 6.476, 11.573], [9.329, 4.966, 9.558], [0.071, 2.704, 6.468], [8.96, 0.892, 5.491], [1.925, 4.19, 9.541], [2.343, 7.175, 14.055], [10.437, 2.682, 10.286], [0.372, 9.349, 13.218], [9.948, 10.167, 5.959], [8.339, 5.241, 7.294], [8.464, 3.611, 5.276], [7.888, 1.318, 8.847], [10.076, 9.703, 11.833], [1.845, 8.537, 13.218], [4.56, 9.161, 12.094], [4.161, 2.634, 6.461], [5.199, 0.071, 7.609], [8.218, 5.172, 5.675], [0.951, 0.298, 5.956], [2.693, 2.35, 5.789], [10.4, 7.28, 5.676], [2.547, 5.174, 7.219], [3.906, 0.121, 8.588], [10.309, 8.525, 9.693], [8.208, 7.57, 8.576], [5.4, 6.366, 7.142], [3.919, 6.022, 5.092], [6.625, 0.3, 8.317], [1.715, 1.569, 8.118], [3.978, 7.113, 13.744], [4.995, 1.237, 6.483], [9.597, 8.398, 8.307], [3.162, 4.442, 8.547], [3.12, 7.67, 7.02], [1.366, 6.71, 5.275], [4.141, 4.714, 16.359], [9.829, 3.336, 14.639], [1.828, 9.785, 23.904], [1.83, 6.287, 23.908], [10.133, 6.313, 20.254], [3.997, 4.661, 19.772], [1.827, 2.785, 23.904], [6.736, 9.618, 18.763], [0.571, 4.772, 18.431], [4.05, 1.133, 19.78], [5.47, 6.45, 20.169], [2.898, 2.944, 19.608], [7.377, 6.993, 16.232], [4.085, 2.146, 13.036], [4.234, 4.537, 21.894], [2.211, 7.218, 15.646], [9.483, 4.543, 21.893], [2.979, 8.036, 23.48], [5.432, 9.707, 20.27], [0.268, 9.769, 20.249], [9.487, 8.035, 21.895], [3.033, 5.042, 17.52], [2.976, 1.036, 23.477], [6.754, 1.038, 22.091], [1.573, 6.524, 17.493], [0.393, 9.785, 22.374], [5.644, 6.287, 22.379], [4.006, 7.979, 19.737], [9.478, 8.165, 19.819], [9.48, 1.042, 21.892], [1.508, 4.537, 22.09], [9.52, 9.789, 23.842], [9.518, 2.79, 23.844], [8.086, 2.745, 20.142], [9.521, 6.287, 23.85], [8.235, 9.876, 20.105], [0.11, 8.304, 18.051], [1.579, 9.802, 18.651], [9.462, 4.368, 19.74], [6.758, 4.538, 22.088], [5.446, 0.844, 18.311], [0.238, 2.726, 20.269], [5.491, 4.641, 18.46], [4.23, 1.037, 21.894], [7.081, 6.287, 23.907], [4.271, 9.788, 23.852], [7.814, 2.549, 9.952], [5.689, 7.98, 15.55], [8.225, 1.038, 23.476], [2.958, 9.821, 20.086], [4.271, 6.284, 23.848], [8.23, 8.036, 23.478], [1.513, 8.036, 22.088], [2.976, 4.535, 23.478], [7.077, 2.789, 23.905], [6.761, 8.036, 22.09], [5.64, 2.788, 22.378], [7.079, 9.786, 23.905], [9.303, 1.175, 19.697], [7.028, 9.549, 16.462], [5.641, 9.786, 22.379], [9.467, 2.836, 18.126], [2.696, 1.105, 15.188], [0.391, 2.787, 22.375], [7.865, 7.814, 18.697], [8.228, 4.538, 23.478], [1.505, 1.036, 22.088], [1.276, 2.686, 18.347], [0.393, 6.288, 22.378], [5.336, 2.728, 20.244], [6.514, 6.329, 18.063], [4.236, 8.042, 21.897], [4.267, 2.786, 23.846], [2.675, 1.872, 10.456], [9.222, 8.171, 16.151], [5.118, 6.065, 16.325], [9.674, 4.323, 16.585], [2.673, 8.18, 18.098], [8.075, 4.991, 18.301], [5.362, 8.139, 18.054], [6.742, 2.836, 18.401], [10.398, 6.296, 16.285], [3.52, 4.341, 12.906], [1.168, 3.114, 16.47], [2.852, 6.3, 19.822], [4.489, 1.117, 16.226], [6.331, 7.829, 13.672], [0.445, 1.518, 15.25], [10.41, 4.655, 13.158], [0.317, 0.836, 18.202], [4.771, 3.218, 16.627], [4.628, 9.705, 15.074], [3.367, 0.27, 13.171], [2.805, 0.936, 18.043]]}, "structure_after_r2SCAN": {"cell_angstrom": [10.5, 10.5, 29.0], "elements": "O Si O Si O O O Si Si Si Si O O O O O O O Si O O O O O O O O Si Si O O O Si Si Si Si O O O O O Si O Si Si O O Si O O O Si Si Si O O Si O O O O O O O O O O Si Si O O Si O O O O Hf O Hf O Hf O O O O O O O Hf O O O O Hf O Hf Hf Hf Hf Hf O O O O O O O O Hf Hf O O O O O O O O Hf Hf O O Hf O Hf O O Hf O Hf O Hf O O Hf O Hf O Hf Hf O Hf O O O Dy O Dy O O O Dy O Dy O O Ce O Dy Dy O O O Ce O", "tags": "111000110111011110001100110111010010110011110001111000000001000001000001122112111111121221121221221122221211112111222112122222222112112122121122111111111111111111111", "positions_angstrom": [[8.684, 4.092, 11.923], [5.003, 7.908, 12.652], [8.321, 1.476, 18.156], [8.991, 2.382, 6.195], [5.299, 9.043, 7.094], [9.316, 6.219, 5.109], [9.974, 9.146, 14.324], [10.348, 10.105, 10.281], [4.609, 7.704, 7.677], [1.489, 3.101, 10.646], [8.143, 1.242, 16.516], [1.474, 6.143, 13.661], [9.418, 9.768, 7.457], [1.412, 10.269, 9.805], [6.853, 5.737, 9.502], [1.612, 3.811, 12.104], [4.239, 5.185, 9.55], [3.86, 3.095, 7.983], [1.38, 1.75, 6.554], [6.755, 5.609, 5.102], [7.207, 2.443, 16.061], [4.833, 7.656, 9.259], [10.026, 8.776, 5.108], [5.055, 3.831, 5.843], [3.86, 4.991, 15.016], [9.1, 0.449, 9.582], [8.08, 2.36, 7.549], [5.409, 6.288, 9.958], [8.969, 3.566, 10.467], [1.184, 0.747, 13.583], [10.437, 7.407, 7.307], [9.583, 0.856, 15.935], [5.292, 5.45, 5.775], [2.692, 6.386, 6.126], [2.534, 0.785, 9.25], [8.342, 5.941, 8.735], [5.394, 6.678, 11.543], [9.311, 4.971, 9.591], [0.071, 2.704, 6.468], [8.96, 0.892, 5.491], [1.902, 4.164, 9.496], [2.319, 7.454, 14.108], [10.423, 2.737, 10.402], [0.492, 9.799, 13.309], [9.948, 10.167, 5.959], [8.339, 5.241, 7.294], [8.464, 3.611, 5.276], [7.88, 1.329, 8.849], [10.253, 10.036, 11.863], [1.839, 8.823, 13.303], [4.565, 9.381, 12.184], [4.161, 2.634, 6.461], [5.199, 0.071, 7.609], [8.218, 5.172, 5.675], [0.951, 0.298, 5.956], [2.693, 2.35, 5.789], [10.4, 7.28, 5.676], [2.547, 5.174, 7.219], [3.906, 0.121, 8.588], [10.185, 8.565, 9.762], [8.208, 7.57, 8.576], [5.4, 6.366, 7.142], [3.919, 6.022, 5.092], [6.625, 0.3, 8.317], [1.715, 1.569, 8.118], [3.715, 7.065, 13.26], [4.995, 1.237, 6.483], [9.597, 8.398, 8.307], [3.162, 4.442, 8.547], [3.12, 7.67, 7.02], [1.366, 6.71, 5.275], [4.442, 5.356, 16.468], [10.05, 3.831, 14.714], [2.194, 10.563, 23.996], [2.195, 7.065, 24.0], [10.509, 7.087, 20.317], [4.332, 5.4, 19.879], [2.192, 3.562, 23.996], [7.088, 10.379, 18.855], [0.945, 5.495, 18.507], [4.415, 1.896, 19.874], [5.834, 7.259, 20.251], [3.245, 3.688, 19.74], [7.653, 7.711, 16.336], [4.17, 2.542, 13.046], [4.599, 5.315, 21.986], [2.623, 7.699, 15.671], [9.848, 5.321, 21.985], [3.345, 8.814, 23.572], [5.783, 10.466, 20.349], [0.632, 10.539, 20.348], [9.852, 8.813, 21.987], [3.342, 5.664, 17.638], [3.341, 1.813, 23.569], [7.12, 1.816, 22.183], [1.938, 7.243, 17.624], [0.759, 10.563, 22.467], [6.01, 7.065, 22.471], [4.352, 8.752, 19.818], [9.84, 8.943, 19.922], [9.845, 1.82, 21.984], [1.874, 5.315, 22.182], [9.885, 10.567, 23.935], [9.883, 3.567, 23.936], [8.44, 3.521, 20.222], [9.887, 7.065, 23.942], [8.586, 10.649, 20.185], [0.456, 9.122, 18.166], [1.925, 10.574, 18.742], [9.822, 5.142, 19.813], [7.124, 5.316, 22.18], [5.784, 1.577, 18.378], [0.596, 3.501, 20.342], [5.855, 5.4, 18.623], [4.595, 1.814, 21.986], [7.446, 7.064, 23.999], [4.636, 10.566, 23.944], [7.777, 2.55, 9.949], [5.955, 8.624, 15.737], [8.591, 1.815, 23.568], [3.309, 10.584, 20.165], [4.636, 7.062, 23.94], [8.595, 8.814, 23.57], [1.879, 8.814, 22.18], [3.341, 5.312, 23.57], [7.443, 3.567, 23.997], [7.126, 8.813, 22.182], [6.006, 3.566, 22.47], [7.445, 10.563, 23.997], [9.654, 1.956, 19.792], [7.332, 10.289, 16.576], [6.007, 10.564, 22.471], [9.808, 3.622, 18.196], [2.97, 1.578, 15.3], [0.756, 3.565, 22.467], [8.23, 8.572, 18.779], [8.593, 5.315, 23.57], [1.87, 1.814, 22.18], [1.647, 3.455, 18.427], [0.758, 7.066, 22.47], [5.7, 3.468, 20.322], [6.868, 7.06, 18.223], [4.601, 8.82, 21.989], [4.633, 3.564, 23.939], [2.599, 1.865, 10.502], [9.49, 8.89, 16.382], [5.357, 6.736, 16.428], [10.099, 5.029, 16.604], [3.017, 8.95, 18.148], [8.437, 5.757, 18.381], [5.696, 8.88, 18.108], [7.085, 3.59, 18.473], [10.727, 7.082, 16.522], [3.496, 4.711, 13.054], [1.481, 3.776, 16.506], [3.205, 7.066, 19.863], [4.804, 1.852, 16.319], [6.094, 8.003, 13.843], [0.766, 2.098, 15.343], [10.331, 4.87, 12.998], [0.672, 1.616, 18.308], [5.161, 3.917, 16.843], [4.949, 10.35, 15.108], [3.593, 0.618, 13.348], [3.173, 1.722, 18.119]]}, "notes_on_the_results": {"known_limit": "Where our DFT code holds a lanthanide's 4f shell in the core, it uses pslibrary's PAW files with an added f projector. That projector was set by agreement with VASP, so a repeat in VASP isn't wholly independent. "}, "run_times": ["melt and quench of 2 cells with the learned potential PET-MAD, 64 runs (165 atoms): 2,135 to 6,013 s each on 4 vCPUs (AMD EPYC, Intel Xeon).", "r²SCAN relaxation in our DFT code, 128 runs (165 atoms): 300 to 4,334 s each on 16 vCPUs (AMD EPYC, Intel Xeon).", "HSE06 single point in our DFT code, 4 runs (165 atoms): 596 to 1,143 s each on 16 vCPUs (AMD EPYC, Intel Xeon)."]}